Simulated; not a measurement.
{"formula": "Cs", "space_group": "Im-3m", "property": "a calculation that gave no result", "of": "relaxed structure and ground state", "method": {"name": "SCAN", "program": "VASP 6.6.1", "in_general": "The crystal is relaxed with density functional theory in VASP, a plane-wave PAW code, using SCAN, a meta-GGA functional, with spin. DFT starts from a learned potential's guess (PET-MAD or PET-OMat) where that lies near the starting structure, and from the starting structure too where the guess goes far. A few collinear magnetic orders are tried wherever a moment survives, and the relaxation keeps the starting symmetry unless such an order lowers it. All this is at 0 K, for perfectly ordered crystals, without zero-point energy, spin–orbit coupling, a Hubbard U or long-range dispersion forces. VASP gives the energies, forces and stresses, and our own optimiser moves the atoms and the cell, with the stress corrected for the finite cutoff."}, "notes": ["Its times may leave out other runs that it had begun."], "structure": {"relaxed_in": null, "starting_structure": "a measured one from the Crystallography Open Database", "before_relaxation": {"space_group": "Im-3m", "cell": {"a": 6.067}, "sites": [["Cs", "2a", 0, 0, 0]]}}, "notes_on_the_results": {"notes": ["The electrons did not reach self-consistency."]}, "run_times": {"this_calculation": ["VASP, SCAN single point (1 atom, 4×4×4 k-mesh, spin-polarised, light settings): 5.8 min on 4 vCPUs (Intel Xeon).", "The learned potential PET-OMat, finite-difference Hessian to precondition DFT's relaxation (1 atom): 9 s on 4 vCPUs (AMD EPYC).", "VASP, SCAN relaxation, with its SCF unconverged, 2 runs (1 atom, 8×8×8 k-mesh, spin-polarised): 16 to 27 min each on 4 vCPUs (Intel Xeon).", "VASP, check of an input that wasn't run, unfinished: 2 s on 4 vCPUs (Intel Xeon).", "Together these used 3.3 vCPU-hours."]}}